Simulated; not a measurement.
{"formula": "Cs2RhOCl5", "space_group": "Cmcm", "property": "effective masses", "method": {"name": "r²SCAN+rVV10 without spin–orbit coupling or phonons, as the bare bands' conductivity masses, averaged over each edge's carriers at 300 K", "program": "The DFT code and BoltzTraP2 26.3.1", "known_error": "We have no test on magnets or on bands as narrow as its electrons' and holes', whose masses depend strongly on the functional, and whose real carriers often hop as small polarons."}, "notes": ["A carrier's mass is the harmonic mean over directions.", "The distance to the next band is the least at one k-point, among the states within 0.1 eV of the edge.", "The masses are averaged over magnetic domains.", "The moments are held in their order, which a real crystal may have lost at 300 K. Another order, even of nearly the same energy, can halve or double a heavy mass.", "Values are capped at 50 mₑ. A heavier mass is only rough, and the interpolation's noise can make it far too light.", "The remaining notes are on the crystal's structure and ground state.", "Without a U, the gap in r²SCAN+rVV10 of a compound with moments on an open d shell can be several times too narrow.", "r²SCAN+rVV10 can choose the wrong magnetic order, or give one to a crystal that really has none."], "caution": "Some of these results are doubtful; see the notes after them.", "structure": {"cell": {"a": 7.13, "b": 16.374, "c": 8.41}, "sites": [["Cs", "4c", 0, 0.0315, 0.25], ["Cs", "4c", 0, 0.7292, 0.25], ["Rh", "4c", 0, 0.3896, 0.25], ["O", "4c", 0, 0.497, 0.25], ["Cl", "4c", 0, 0.2431, 0.25], ["Cl", "16h", 0.2337, 0.3838, 0.0526]], "relaxed_in": "r²SCAN+rVV10", "starting_structure": "a calculated one from the Materials Project"}, "values": {"electron_mass_mₑ": "over 50", "electron_masses_by_direction_mₑ": {"along a": "over 50", "along c": "over 50", "along b": "over 50"}, "electron_density_of_states_mass_mₑ": 19, "effective_density_of_conduction_states_at_300_K_per_cm3": 2.2e+21, "distance_to_the_next_conduction_band_of_its_spin_eV": 0.0, "hole_mass_mₑ": 28, "hole_masses_by_direction_mₑ": {"along c": 14, "along a": 42, "along b": "over 50"}, "hole_density_of_states_mass_mₑ": 16, "effective_density_of_valence_states_at_300_K_per_cm3": 1.6e+21, "distance_to_the_next_valence_band_of_its_spin_eV": 0.0}, "ground_state": {"method": "r²SCAN+rVV10", "program": "dft", "energy_above_hull_meV_per_atom": 65, "magnetic_order": "antiferromagnetic"}, "notes_on_the_results": {"notes": ["Electrons: 97 mₑ along a, 170 along c and 960 along b, with a harmonic mean of 170. Their density-of-states mass, with all bands and valleys, is 19.4 mₑ. At the edge's own wavevector, the next band of its spin lies 0.04 eV higher. Among the states within 0.1 eV of the edge, that vertical distance falls to zero.", "Holes: 14.0 mₑ along c, 41.5 along a and 75 along b, with a harmonic mean of 27.6. Their density-of-states mass, with all bands and valleys, is 15.8 mₑ. At the edge's own wavevector, the next band of its spin lies 0.04 eV lower. Among the states within 0.1 eV of the edge, that vertical distance falls to zero.", "The gap of these bands, 1.51 eV, is well under HSE06's, 2.62, so their edges may be other states than the real ones, or have other shapes.", "The magnetic cell is twice as large as the crystal's primitive cell. That folds the bands, so the next band can be the same one, brought from another wavevector.", "A check of the slopes at some points suggests that the interpolation makes the electrons about 11% too heavy.", "The remaining notes are on the crystal's structure and ground state.", "The ground state leaves out spin–orbit coupling, which is strong on Rh, and can change or remove the moments, and with them the order and any gap."]}, "run_times": {"this_property": ["r²SCAN+rVV10 single point with band energies, 7 runs (36 atoms, 72 k-points, spin-polarised): from 48 s (bands at 1 k-point) to 4.1 min (bands at 160 k-points) on 16 vCPUs (AMD EPYC), summing to 19 min.", "BoltzTraP2, band interpolation and Boltzmann transport (36 atoms, 44 bands, 88 irreducible k-points): 5 s on 4 vCPUs (Intel Xeon).", "Together these used 5.0 vCPU-hours."]}}